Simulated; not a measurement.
{"formula": "V3Ga", "space_group": "Pm-3n", "property": "relaxed structure and ground state", "method": {"name": "r²SCAN+D3", "program": "dft", "in_general": "The crystal is relaxed with density functional theory in a plane-wave PAW code, using r²SCAN+D3, with spin. That is r²SCAN, a meta-GGA functional, with the D3(BJ) correction for dispersion forces. DFT starts from a learned potential's guess (PET-MAD or PET-OMat) where that lies near the starting structure, and from the starting structure too where the guess goes far. A few collinear magnetic orders are tried wherever a moment survives, and the relaxation keeps the starting symmetry unless such an order lowers it. All this is at 0 K, for perfectly ordered crystals, without zero-point energy, spin–orbit coupling or a Hubbard U. D3 adds an attraction between pairs of atoms, whose strength goes by their elements and their numbers of neighbours. It is used with Becke–Johnson damping and without its three-body term. D4 has one, but its pair terms differ too, since they depend on charges and have other fitted numbers. In the binding between layers, chains or molecules, that difference outweighed the triples in about half of 38 crystals that we compared. For some elements the pairs' strength can change abruptly with the number of neighbours, which put steps of up to 75 meV per atom in the energies of their measured crystals as we scaled the cells. Such steps turned up with Cr, Mn, Fe, Co, Ni, Ge, Mo, Tc, Ru, Pd, In, Sn, W, Re, Tl and Pb, though seldom with some of them.", "caveats": ["In our tests, without D3, r²SCAN made most magnetic metals' net moments too large, a few by over half. A weak moment can be several times too large, and even a large one may not be real."]}, "notes": ["In our tests, without D3, r²SCAN made most magnetic metals' net moments too large, a few by over half. A weak moment can be several times too large, and even a large one may not be real."], "structure": {"cell": {"a": 4.778}, "sites": [["V", "6c", 0.25, 0, 0.5], ["Ga", "2a", 0, 0, 0]], "relaxed_in": "r²SCAN+D3", "starting_structure": "a calculated one from the Materials Project", "before_relaxation": {"space_group": "Pm-3n", "cell": {"a": 4.764}, "sites": [["V", "6c", 0.25, 0, 0.5], ["Ga", "2a", 0, 0, 0]]}}, "values": {"volume_Å3_per_atom": 13.63, "density_g_per_cm3": 6.78, "formation_energy_eV_per_atom": -0.247, "band_gap_eV": 0.0, "magnetic_order": "antiferromagnetic", "net_spin_moment_μB_per_formula_unit": 0.0, "largest_atomic_spin_moment_μB": 1.1}, "notes_on_the_results": {"notes": ["Relaxed V₃Ga: space group Pm-3n, 8 atoms in the primitive cell, 13.63 Å³ per atom, 6.78 g/cm³", "Neighbours: V has 10 V (2 at 2.39 and 8 at 2.93 Å) and 4 Ga at 2.67 Å. Ga has 12 V at 2.67 Å [icosahedron].", "Formation energy: −0.247 eV per atom, from bcc V (space group Im-3m) and α-Ga (space group Cmce).", "Magnetism: antiferromagnetic, with no net moment. Spins are opposed in all of the V–V pairs at 2.39 Å and in half at 2.93 Å. The spins form alternating (111) layers, 1.4 Å apart. The moments within atomic spheres, whose radii are about 0.4 of each atom's shortest bond and so grow with it, are V ±1.10 μB.", "This is the lowest state found from 11 collinear starts. On the structure relaxed from parallel spins, rougher runs with fewer k-points give the states these energies in meV per V, by the share of V–V pairs that are opposed: 2/3 at 2.36 Å and 2/3 at 2.90 Å (0.5 to 1.0 μB on V), −5.2; parallel (0.4 μB on V), 0; all at 2.36 Å (0.4 μB on only 1/3 of the V), +10.4; this order (all at 2.36 Å and half at 2.90 Å), +11.0. With each relaxed and with the full k-points, this state lies 11.4 meV per V below parallel spins. The order that is lowest in the list ends 4.3 meV per V above this one. The list leaves out further states, from +11.4 up.", "This order strains the crystal by up to 0.9% and shifts atoms by up to 0.05 Å, which is averaged out in the structure above.", "Band gap (r²SCAN+D3): none, so it is a metal. The density of states at the Fermi level, averaged over about 0.1 eV, is 0.90 per eV per atom."]}, "run_times": {"this_calculation": ["r²SCAN+D3 single point, 11 runs (8 atoms): from 3 s (500 k-points, light settings) to 28 s (864 k-points, spin-polarised) on 4 vCPUs (AMD EPYC), summing to 94 s.", "r²SCAN+D3 single point, 5 runs (spin-polarised): from 7 s (16 atoms, 6×6×6 k-mesh, light settings) to 16 s (16 atoms, 432 k-points) on 16 vCPUs (AMD EPYC), summing to 59 s.", "r²SCAN+D3 relaxation, 4 runs (spin-polarised): from 6 s (8 atoms, 500 k-points, 6 steps) to 27 s (16 atoms, 180 k-points, 6 steps) on 16 vCPUs (AMD EPYC), summing to 58 s.", "r²SCAN+D3 single point, 4 runs (8 atoms, 500 k-points, spin-polarised, light settings): 24 s to 1.9 min each on 4 vCPUs (AMD EPYC), summing to 4.6 min.", "r²SCAN+D3 single point with band energies (8 atoms, 864 k-points, bands at 213 k-points, spin-polarised): 16 s on 16 vCPUs (AMD EPYC).", "s-dftd3, D3 dispersion energies at several volumes (8 atoms): 1 s on 4 vCPUs (AMD EPYC).", "Together these used 60 vCPU-minutes."]}}